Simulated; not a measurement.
{"formula": "CrMnP", "space_group": "Pnma", "property": "plasma frequency and Fermi velocity", "method": {"name": "r²SCAN", "program": "The DFT code and BoltzTraP2 26.3.1", "known_error": "In our tests on 28 metals, its plasma frequencies missed the measured ones by 13% in the median and were mostly too high, most of all in the magnets Fe and FeSn, at 1.7 and 2.6 times the measured."}, "notes": ["BoltzTraP2 interpolated the bands from 348 irreducible k-points. The sums over the Fermi surface are at 300 K, without spin–orbit coupling. The plasma frequency is Drude's, unscreened. All electrons are taken to have one mean free path λ, which isn't calculated. Correlations that make electrons heavier are left out.", "These are the figures of the magnetic order that is given, and can change much with that order.", "The remaining notes are on the crystal's structure and ground state.", "r²SCAN can give a metal moments that are too large, or that the real one lacks, and can choose the wrong order.", "r²SCAN's large moments on Cr made several metals' volumes over 5% too large in our tests."], "caution": "The crystal's structure or ground state is in some doubt; see the notes after the results.", "values": {"plasma_frequency_eV": 1.38, "rms_fermi_velocity_1e5_m_per_s": 1.53, "resistivity_times_mean_free_path_1e-16_ohm_m2": 43.3, "lowest_plasma_frequency_eV": 0.98, "highest_plasma_frequency_eV": 1.71, "resistivity_times_mean_free_path_along_best_axis_1e-16_ohm_m2": 28.1, "resistivity_times_mean_free_path_along_worst_axis_1e-16_ohm_m2": 84.5}, "structure": {"cell": {"a": 6.071, "b": 3.432, "c": 6.886}, "sites": [["Cr", "4c", 0.0353, 0.25, 0.1664], ["Mn", "4c", 0.1389, 0.25, 0.5565], ["P", "4c", 0.2601, 0.25, 0.8617]], "relaxed_in": "r²SCAN", "starting_structure": "a calculated one from the Open Quantum Materials Database"}, "ground_state": {"method": "r²SCAN", "program": "dft", "energy_above_hull_meV_per_atom": 0, "magnetic_order": "antiferromagnetic"}, "notes_on_the_results": {"notes": ["The plasma frequency is 1.71 eV along b, 1.36 along c and 0.98 along a, with a root mean square of 1.38. On their own k-mesh, these sums have 0.38 states per eV and atom at the Fermi level.", "The resistivity times λ is 28.1 × 10⁻¹⁶ Ω m² along b, 45.7 along c and 84.5 along a, with a harmonic mean of 43.3.", "The remaining notes are on the crystal's structure and ground state.", "A non-collinear magnetic order, of which none was calculated, is likely to be lower.", "In its magnetic order, a distortion shifts atoms by up to 0.04 Å, which is averaged out in the structure that is given."]}, "run_times": {"this_property": ["r²SCAN single point with band energies, 5 runs (24 atoms, 300 k-points, spin-polarised): from 66 s (bands at 60 k-points) to 4.0 min (bands at 320 k-points) on 16 vCPUs (AMD EPYC), summing to 13 min.", "BoltzTraP2, band interpolation and Boltzmann transport, 3 runs (24 atoms): from 5 s (20 bands, 60 irreducible k-points) to 6 s (22 bands, 140 irreducible k-points) on 4 vCPUs (AMD EPYC), summing to 16 s.", "Together these used 3.4 vCPU-hours."]}}